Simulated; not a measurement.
{"formula": "TmAu", "space_group": "Pm-3m", "property": "relaxed structure and ground state", "method": {"name": "AM05", "program": "VASP 6.6.1", "in_general": "The crystal is relaxed with density functional theory in VASP, a plane-wave PAW code, using AM05, a GGA functional, with spin. DFT starts from a learned potential's guess (PET-MAD or PET-OMat) where that lies near the starting structure, and from the starting structure too where the guess goes far. A few collinear magnetic orders are tried wherever a moment survives, and the relaxation keeps the starting symmetry unless such an order lowers it. All this is at 0 K, for perfectly ordered crystals, without zero-point energy, spin–orbit coupling, a Hubbard U or long-range dispersion forces. VASP gives the energies, forces and stresses, and our own optimiser moves the atoms and the cell, with the stress corrected for the finite cutoff.", "caveats": ["Holding 4f in the core can leave false steps in formation energy against La and Lu, which keep it in the valence. We haven't measured them in AM05. A frozen 4f shell overstates the lanthanides' contraction. In our r²SCAN tests against measured cells, insulators' volumes were typically 2% too large with Pr or Nd and 1 to 2% too small with Dy to Tm, against 0.5% too large with Y, La or Lu.", "Our PAW files hold the 4f electrons of Tm in the core, as those of a trivalent ion, so its 4f moments and levels are left out unless a method treats that shell by name."]}, "notes": ["Tm is calculated as trivalent, with its 4f electrons held in the core, so their moment and levels are left out.", "Holding 4f in the core can leave false steps in formation energy against La and Lu, which keep it in the valence. We haven't measured them in AM05. A frozen 4f shell overstates the lanthanides' contraction. In our r²SCAN tests against measured cells, insulators' volumes were typically 2% too large with Pr or Nd and 1 to 2% too small with Dy to Tm, against 0.5% too large with Y, La or Lu."], "values": {"volume_Å3_per_atom": 21.38, "density_g_per_cm3": 14.21, "formation_energy_eV_per_atom": -0.876, "band_gap_eV": 0.0, "magnetic_order_without_4f_moments": "none"}, "structure": {"cell": {"a": 3.497}, "sites": [["Tm", "1a", 0, 0, 0], ["Au", "1b", 0.5, 0.5, 0.5]], "relaxed_in": "AM05", "starting_structure": "a measured one from the Crystallography Open Database", "before_relaxation": {"space_group": "Pm-3m", "cell": {"a": 3.52}, "sites": [["Tm", "1a", 0, 0, 0], ["Au", "1b", 0.5, 0.5, 0.5]]}}, "measured": ["Measured at an unlisted temperature: a = 3.520 Å (McMasters et al., Journal of the Less Common Metals, 1971; COD 1510316). The relaxed volume is 1.9% smaller."], "notes_on_the_results": {"notes": ["Relaxed TmAu: space group Pm-3m, 2 atoms in the primitive cell, 21.38 Å³ per atom, 14.21 g/cm³", "Neighbours: Tm has 8 Au at 3.03 Å and 6 Tm at 3.50 Å. Au has 8 Tm at 3.03 Å and 6 Au at 3.50 Å.", "Formation energy: −0.876 eV per atom, from hcp Tm (space group P6_3/mmc) and fcc Au (space group Fm-3m).", "Magnetism: no moments. No lower state came from starting with parallel or opposed spins. Tm's 4f moment is left out, since its 4f electrons are held in the core.", "Band gap (AM05): none, so it is a metal. The density of states at the Fermi level, averaged over about 0.1 eV, is 0.47 per eV per atom."]}, "run_times": {"this_calculation": ["VASP, AM05 single point, 7 runs (light settings): from 7 s (2 atoms, 5×5×5 k-mesh, spin-polarised) to 39 s (4 atoms, 512 k-points, spin-polarised) on 16 vCPUs, summing to 2.5 min.", "The learned potential PET-OMat, finite-difference Hessian to precondition DFT's relaxation, 2 runs (2 atoms): 7 s each on 4 vCPUs (Intel Xeon).", "VASP, AM05 relaxation, 2 runs (2 atoms, 3 steps): 34 s (2,916 k-points) and 66 s (11×11×11 k-mesh) on 16 vCPUs (AMD EPYC).", "VASP, AM05 single point with band energies (2 atoms, 11×11×11 k-mesh, bands at 118 k-points): 16 s on 16 vCPUs (Intel Xeon).", "Together these used 71 vCPU-minutes."]}}